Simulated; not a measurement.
{"formula": "Ag2In2Se3S", "space_group": "C2", "property": "point defect", "of": {"defect": "Ag vacancy"}, "method": {"name": "HSE06 supercell at one k-point, with the atoms held where r²SCAN+rVV10 left them after a search in PBEsol, and corrected for its size", "program": "VASP 6.6.1, with our DFT code for the band gap and the permittivities, and pydefect 0.10.1 for the correction", "known_error": "This sort of defect wasn't checked systematically, but donors' levels deeper than 0.1 eV were 0.3 eV from measured ones on average, and anion vacancies' 0.5 eV."}, "notes": ["Charges from +1 to −1 were calculated, in a supercell of 48 atoms whose images lie 11.3 Å apart. There, at one mean-value k-point, away from Γ, VASP relaxed six defect structures with PBEsol, and then, with r²SCAN+rVV10, the best at each charge that the defect held. A relaxation stops, often at its first step in the second functional, once it is predicted to gain under 4 meV more in the first or 8 meV in the second, and that gain is counted. One that runs out of steps may have up to 50 meV left. The size correction (after Kumagai and Oba) uses a static permittivity of 10.5 to 11.5 by axis.", "A shallow level's depth isn't the hybrid's own, since the model takes its mass and permittivity from the study in r²SCAN.", "The remaining notes are on the crystal's structure and ground state.", "r²SCAN+rVV10 puts Cu's and Ag's filled d levels too high, so such a compound's gap is typically 0.6 to 1.1 eV too narrow, and can close."], "caution": "Some of these results are doubtful; see the notes after them.", "values": {"host_band_gap_eV": 1.17, "stable_charges": [0, -1], "transition_levels": [{"charges": "0/-1", "above_valence_band_eV": 0.04, "below_conduction_band_eV": 1.12, "kind": "shallow acceptor"}]}, "structure": {"cell": {"a": 13.032, "b": 6.131, "c": 5.966, "beta": 117.44}, "sites": [["Ag", "4c", 0.1118, 0, 0.8065], ["In", "4c", 0.1266, 0.5084, 0.3721], ["Se", "2a", 0, 0.7637, 0], ["Se", "4c", 0.2403, 0.2386, 0.2365], ["S", "2b", 0, 0.292, 0.5]], "relaxed_in": "r²SCAN+rVV10", "starting_structure": "a calculated one, made by putting other elements into a structure from the Materials Project or the Crystallography Open Database and relaxing it with the learned potential PET-OMat"}, "ground_state": {"method": "r²SCAN+rVV10", "program": "our DFT code", "energy_above_hull_meV_per_atom": 2, "magnetic_order": "none"}, "notes_on_the_results": {"notes": ["VASP then ran HSE06 on two of the defect's structures and on the perfect cell, with the atoms held. Those are the states that were stable in r²SCAN or might become so, and the hybrid hasn't tested any other charge. The valence-band top is the perfect cell's highest level, moved by r²SCAN's step from its k-point to the true top, and the gap of 1.2 eV is HSE06's by our DFT code.", "As the Fermi level rises through the gap, the defect's charge goes from 0 to −1. (0/−1) is shallow: no deeper state of its hole was found, and a hydrogen-like model with a calculated band mass of 0.39 free-electron masses binds it by roughly 0.045 eV. No positive state was found to be stable in the gap.", "Counting from the valence-band top, the study from r²SCAN+rVV10's energies, in the same gap, has (0/−1) shallow, about 0.045 eV from the valence-band top by a hydrogen-like model.", "At a charge of −1, its nearest S (at first 2.49 Å away) moves about 0.2 Å inwards, and its 3 nearest Se (at first 2.61 to 2.75 Å away) move about 0.25 Å inwards.", "In HSE06 some of the charge is in a band at a charge of 0, so that state is left out.", "These further numbers aren't settled. A state at a charge of 0 isn't counted, since some of the charge is in a band. If it is counted, then by HSE06's own states, at 0 and −1, (0/−1) lies 0.15 eV above the valence-band top. The energy of so spread a hole depends on the cell. At its one k-point, the perfect crystal's highest filled level lies 0.25 eV below the valence-band top, and the hole gains up to 0.10 eV by exchange with itself."]}, "run_times": {"this_property": ["Our DFT code, r²SCAN single point, 2 runs (8 atoms): 6 s (50 k-points) and 24 s (200 k-points) on 4 vCPUs (AMD EPYC).", "Our DFT code, r²SCAN single point with band energies (8 atoms, 135 k-points, bands at 179 k-points): 15 s on 16 vCPUs (AMD EPYC).", "Our DFT code, r²SCAN single point with band energies, 2 runs (8 atoms): 18 s (135 k-points, bands at 5 k-points) and 23 s (5×5×5 k-mesh, bands at 4 k-points) on 4 vCPUs (AMD EPYC).", "Our DFT code, HSE06 single point (8 atoms, 75 k-points): 78 s on 16 vCPUs (AMD EPYC).", "Our DFT code, r²SCAN DFPT Γ-point phonons, permittivity and Born charges with their ground state (8 atoms, 200 k-points, further k-points of its own for the field's response): 2.3 min on 16 vCPUs (AMD EPYC).", "pydefect, finite-size charge corrections, 6 runs: 2 to 3 s each on 4 vCPUs (AMD EPYC), summing to 16 s.", "Its runs, timed or not, include those on the perfect crystal, and the semilocal search for the defect's structures."]}}